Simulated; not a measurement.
{"formula": "HfAgB", "space_group": "Cmcm", "property": "plasma frequency and Fermi velocity", "method": {"name": "r²SCAN", "program": "The DFT code and BoltzTraP2 26.3.1", "known_error": "In our tests on 28 metals, its plasma frequencies missed the measured ones by 13% in the median and were mostly too high, most of all in the magnets Fe and FeSn, at 1.7 and 2.6 times the measured."}, "notes": ["BoltzTraP2 interpolated the bands from 1032 irreducible k-points. The sums over the Fermi surface are at 300 K, without spin–orbit coupling. The plasma frequency is Drude's, unscreened. All electrons are taken to have one mean free path λ, which isn't calculated. Correlations that make electrons heavier are left out."], "values": {"plasma_frequency_eV": 4.22, "rms_fermi_velocity_1e5_m_per_s": 6.1, "resistivity_times_mean_free_path_1e-16_ohm_m2": 17.6, "lowest_plasma_frequency_eV": 2.19, "highest_plasma_frequency_eV": 5.27, "resistivity_times_mean_free_path_along_best_axis_1e-16_ohm_m2": 10.9, "resistivity_times_mean_free_path_along_worst_axis_1e-16_ohm_m2": 60.3}, "structure": {"cell": {"a": 3.544, "b": 14.912, "c": 3.181}, "sites": [["Hf", "4c", 0, 0.087, 0.25], ["Ag", "4c", 0, 0.298, 0.25], ["B", "4c", 0, 0.4711, 0.25]], "relaxed_in": "r²SCAN", "starting_structure": "a calculated one from the Alexandria database"}, "ground_state": {"method": "r²SCAN", "program": "dft", "energy_above_hull_meV_per_atom": 44, "magnetic_order": "none"}, "notes_on_the_results": {"notes": ["The plasma frequency is 5.27 eV along a, 4.58 along c and 2.19 along b, with a root mean square of 4.22. On their own k-mesh, these sums have 0.26 states per eV and atom at the Fermi level.", "The resistivity times λ is 10.9 × 10⁻¹⁶ Ω m² along a, 16.0 along c and 60.3 along b, with a harmonic mean of 17.6."]}, "run_times": {"this_property": ["r²SCAN single point with band energies, 3 runs (6 atoms, 512 k-points): from 27 s (bands at 162 k-points) to 47 s (bands at 320 k-points) on 4 vCPUs (Intel Xeon), summing to 2.0 min.", "r²SCAN single point with band energies, 2 runs (6 atoms, 512 k-points): 16 s (bands at 432 k-points) and 16 s (bands at 1,032 k-points) on 16 vCPUs (Intel Xeon).", "BoltzTraP2, band interpolation and Boltzmann transport, 3 runs (6 atoms): from 9 s (3 bands, 162 irreducible k-points) to 15 s (4 bands, 432 irreducible k-points) on 4 vCPUs (Intel Xeon), summing to 35 s.", "Together these used 19 vCPU-minutes."]}}